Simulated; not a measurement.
{"formula": "La3Sb2Te", "space_group": "Immm", "property": "orbital make-up of the electronic states", "method": {"name": "r²SCAN+rVV10, with Löwdin's projections of the states", "program": "our DFT code", "known_error": "In our tests on 61 crystals, our DFT code and VASP agreed within 0.05 eV on a centre and 1 point on a share nine times in ten, but another choice of orbitals often changes a share by 10 to 60% of itself, and typically moves a centre by 0.1 eV, or by 0.3 for an early metal's d and 0.7 for a metal's p."}, "notes": ["Our DFT code projects the states on free atoms' orbitals, made orthogonal by Löwdin's method, and our own script averages over energy, so counts and shares are approximate.", "A shell's centre is the mean energy of the middle 80% of its filled states, over all its element's atoms, and its marks are the means around their 10% and 90% points. Its count includes its share of the bonds, so a formally empty shell has one too.", "Energies are from the Fermi level, and states are counted down to −12 eV, or −17 for La 5d, Sb 5s, Sb 5p, Te 5s and Te 5p. A shell may have gaps between its marks, so its centre is a mean and needn't be a level. Weight in a distant band can pull a mark far out, and the centre too.", "Densities of states are of both spins, and are converged to about 5%, except beside narrow peaks and in dips. Those at the Fermi level are averaged over about 0.1 eV, so beside a steep edge they take in its tail.", "The rest of the states lies in shells that aren't named, such as most elements' outer s, or in no orbital, as between the atoms. Most metals' empty p shells aren't projected on, so their neighbours' counts and shares take in part of that weight.", "The d shell of La is wide enough to take in part of the neighbours' states, so its weight in the filled states and at the Fermi level can be too high.", "The f shell of La is empty in the free atom, so its count is mixed in from other states, and its weight in the filled states and at the Fermi level depends much on the projection.", "These states are calculated without spin–orbit coupling, which would split Sb 5p and Te 5p."], "values": {"filled_shells": {"La 5d": {"electrons_per_atom": 2.0, "centre_eV": null, "lower_mark_eV": null, "upper_mark_eV": -0.8}, "La 4f": {"electrons_per_atom": 0.2, "centre_eV": -2.0, "lower_mark_eV": -4.6, "upper_mark_eV": -0.3}, "Sb 5s": {"electrons_per_atom": 1.5, "centre_eV": -9.18, "lower_mark_eV": -9.5, "upper_mark_eV": -8.9}, "Sb 5p": {"electrons_per_atom": 3.7, "centre_eV": -2.35, "lower_mark_eV": -3.3, "upper_mark_eV": -1.7}, "Te 5s": {"electrons_per_atom": 1.6, "centre_eV": -12.01, "lower_mark_eV": -12.2, "upper_mark_eV": -11.8}, "Te 5p": {"electrons_per_atom": 4.4, "centre_eV": -3.77, "lower_mark_eV": -4.4, "upper_mark_eV": -2.7}}, "states_at_the_fermi_level_per_eV_per_atom": 0.35, "mean_states_per_eV_per_atom_in_ranges_from_the_fermi_level": {"−1.5 to 0 eV": 0.15, "−0.3 to 0 eV": 0.29, "0 to 0.3 eV": 0.43, "0 to 1.5 eV": 1.24}, "shares_at_the_fermi_level_percent": {"La 5d": 73, "La 4f": 12, "Sb 5p": 8, "Te 5p": 2, "the rest": 4}, "states_at_the_fermi_level_per_eV_per_atom_of_its_element": {"La 5d": 0.51, "La 4f": 0.085, "Sb 5s": 0.002, "Sb 5p": 0.079, "Te 5s": 0.002, "Te 5p": 0.048}}, "structure": {"cell": {"a": 4.603, "b": 6.502, "c": 13.808}, "sites": [["La", "2a", 0, 0, 0], ["La", "4i", 0, 0, 0.3288], ["Sb", "4j", 0.5, 0, 0.1654], ["Te", "2d", 0.5, 0, 0.5]], "relaxed_in": "r²SCAN+rVV10", "starting_structure": "a calculated one from the Alexandria database"}, "ground_state": {"method": "r²SCAN+rVV10", "program": "our DFT code", "energy_above_hull_meV_per_atom": 0, "magnetic_order": "none"}, "notes_on_the_results": {"notes": ["Part of La 5d lies far down, among the s bands, which pull its lower mark down to −7.6 eV, and can pull its centre too, which comes out at −2.83 eV, so neither is given as a value.", "Within 1.5 eV of the Fermi level the density of states, per eV and atom and averaged over about 0.1 eV, is highest (7.27) at the upper end of that range. Within 1.5 eV of the Fermi level it is lowest (0.013) at −1.05 eV."]}, "run_times": {"this_property": ["Our DFT code, r²SCAN+rVV10 single point with density of states (6 atoms, 8×8×8 k-mesh, 15×15×15 k-mesh for the density of states): 37 s on 16 vCPUs (AMD EPYC)."]}}